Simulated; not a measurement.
{"formula": "SrCaCuF6", "space_group": "P-31c", "property": "infrared spectrum", "method": {"name": "r²SCAN, from the harmonic vibrations at Γ and the Born charges, with those charges from Berry phases, and with the electronic permittivity in HSE06", "program": "dft", "known_error": "In our tests of r²SCAN on 200 measured infrared and Raman lines of 41 crystals, half of the frequencies were within 1.6% and nine in ten within 7%, soft ones worst, but no intensity was compared with a measurement; none of those tests was on a magnet."}, "notes": ["In our tests HSE06's electronic permittivity was 5% below the measured one in MnO, and 7 to 25% below PBEsol+U's in four oxides.", "By symmetry, the optical modes are 3A1g + 8Eg, seen in Raman spectra alone; 5A2u + 9Eu, seen in infrared spectra alone; and 4A1u + 5A2g, seen in neither.", "Only a few kinds of bond are examined in naming a mode's motion, so it may also stretch others.", "The magnetic order has less symmetry than the atoms, and the modes are averaged over its domains, so any splitting that it causes is left out.", "The lines are at their harmonic, transverse frequencies. Stability away from Γ wasn't calculated. Intensities are areas, averaged over directions and for a mole of the formula as it's written. A relative one has the largest as 100, and is null where symmetry forbids the line. Brackets give the direction of the field that is absorbed. Only the main shares of the kinetic energy are given.", "The remaining notes are on the crystal's structure and ground state.", "r²SCAN can choose the wrong magnetic order, or give one to a crystal that really has none."], "caution": "The crystal's structure or ground state is in some doubt; see the notes after the results.", "structure": {"cell": {"a": 5.589, "c": 10.282}, "sites": [["Sr", "2b", 0, 0, 0], ["Ca", "2c", "1/3", "2/3", 0.25], ["Cu", "2d", "2/3", "1/3", 0.25], ["F", "12i", 0.0291, 0.367, 0.6397]], "relaxed_in": "r²SCAN", "starting_structure": "a calculated one from the Alexandria database"}, "values": {"infrared_active_lines": 14, "strongest_line_cm-1": 339, "its_intensity_km_per_mol": 1216, "total_intensity_km_per_mol": 2068, "highest_polar_longitudinal_frequency_cm-1": 483, "lines": [{"frequency_cm-1": 59, "symmetry": "A2u (∥ c)", "relative_intensity": 6, "raman_active": false, "kinetic_energy": "F 64%, Sr 23%"}, {"frequency_cm-1": 88, "symmetry": "Eg", "relative_intensity": null, "raman_active": true, "kinetic_energy": "F 53%, Cu 31%, Ca 17%", "motion": "shifts CuF₆ groups"}, {"frequency_cm-1": 91, "symmetry": "A2g", "relative_intensity": null, "raman_active": false, "kinetic_energy": "F 58%, Cu 38%", "motion": "shifts CuF₆ groups"}, {"frequency_cm-1": 93, "symmetry": "Eu (⊥ c)", "relative_intensity": 1, "raman_active": false, "kinetic_energy": "F 84%, Sr 15%"}, {"frequency_cm-1": 117, "symmetry": "Eu (⊥ c)", "relative_intensity": 2, "raman_active": false, "kinetic_energy": "Sr 75%, F 20%"}, {"frequency_cm-1": 121, "symmetry": "A2g", "relative_intensity": null, "raman_active": false, "kinetic_energy": "Ca 60%, F 29%"}, {"frequency_cm-1": 126, "symmetry": "Eg", "relative_intensity": null, "raman_active": true, "kinetic_energy": "F 94%"}, {"frequency_cm-1": 148, "symmetry": "Eu (⊥ c)", "relative_intensity": 14, "raman_active": false, "kinetic_energy": "Sr 55%, F 40%"}, {"frequency_cm-1": 151, "symmetry": "A2u (∥ c)", "relative_intensity": 0, "raman_active": false, "kinetic_energy": "Ca 41%, F 26%, Cu 23%"}, {"frequency_cm-1": 156, "symmetry": "A1u", "relative_intensity": null, "raman_active": false, "kinetic_energy": "Sr 92%"}, {"frequency_cm-1": 184, "symmetry": "Eu (⊥ c)", "relative_intensity": 2, "raman_active": false, "kinetic_energy": "F 64%", "motion": "bends CuF₆ groups"}, {"frequency_cm-1": 188, "symmetry": "A1u", "relative_intensity": null, "raman_active": false, "kinetic_energy": "F 99%", "motion": "bends CuF₆ groups"}, {"frequency_cm-1": 195, "symmetry": "Eg", "relative_intensity": null, "raman_active": true, "kinetic_energy": "F 84%", "motion": "bends CuF₆ groups"}, {"frequency_cm-1": 209, "symmetry": "A2g", "relative_intensity": null, "raman_active": false, "kinetic_energy": "F 68%, Cu 31%"}, {"frequency_cm-1": 212, "symmetry": "A1g", "relative_intensity": null, "raman_active": true, "kinetic_energy": "F 100%", "motion": "bends CuF₆ groups"}, {"frequency_cm-1": 220, "symmetry": "A2u (∥ c)", "relative_intensity": 1, "raman_active": false, "kinetic_energy": "Sr 38%, F 31%, Cu 27%"}, {"frequency_cm-1": 229, "symmetry": "Eu (⊥ c)", "relative_intensity": 0, "raman_active": false, "kinetic_energy": "F 86%", "motion": "stretches Cu–F antisymmetrically"}, {"frequency_cm-1": 240, "symmetry": "Eg", "relative_intensity": null, "raman_active": true, "kinetic_energy": "F 88%", "motion": "stretches Cu–F antisymmetrically"}, {"frequency_cm-1": 246, "symmetry": "Eg", "relative_intensity": null, "raman_active": true, "kinetic_energy": "F 41%, Cu 30%, Ca 29%"}, {"frequency_cm-1": 250, "symmetry": "Eu (⊥ c)", "relative_intensity": 0, "raman_active": false, "kinetic_energy": "F 34%, Cu 30%, Ca 28%"}, {"frequency_cm-1": 304, "symmetry": "Eg", "relative_intensity": null, "raman_active": true, "kinetic_energy": "F 100%", "motion": "bends CuF₆ groups"}, {"frequency_cm-1": 304, "symmetry": "Eu (⊥ c)", "relative_intensity": 1, "raman_active": false, "kinetic_energy": "F 97%", "motion": "bends CuF₆ groups"}, {"frequency_cm-1": 330, "symmetry": "A2g", "relative_intensity": null, "raman_active": false, "kinetic_energy": "F 77%, Ca 18%"}, {"frequency_cm-1": 331, "symmetry": "A2u (∥ c)", "relative_intensity": 1, "raman_active": false, "kinetic_energy": "F 77%, Ca 21%"}, {"frequency_cm-1": 339, "symmetry": "Eu (⊥ c)", "relative_intensity": 100, "raman_active": false, "kinetic_energy": "F 62%, Ca 23%, Cu 15%"}, {"frequency_cm-1": 346, "symmetry": "Eg", "relative_intensity": null, "raman_active": true, "kinetic_energy": "F 65%, Ca 21%"}, {"frequency_cm-1": 353, "symmetry": "A2u (∥ c)", "relative_intensity": 41, "raman_active": false, "kinetic_energy": "F 65%, Cu 21%", "motion": "stretches Cu–F antisymmetrically"}, {"frequency_cm-1": 359, "symmetry": "A1g", "relative_intensity": null, "raman_active": true, "kinetic_energy": "F 100%", "motion": "bends CuF₆ groups"}, {"frequency_cm-1": 368, "symmetry": "A1u", "relative_intensity": null, "raman_active": false, "kinetic_energy": "F 98%", "motion": "bends CuF₆ groups"}, {"frequency_cm-1": 383, "symmetry": "Eu (⊥ c)", "relative_intensity": 0, "raman_active": false, "kinetic_energy": "F 76%"}, {"frequency_cm-1": 386, "symmetry": "Eg", "relative_intensity": null, "raman_active": true, "kinetic_energy": "F 76%, Ca 15%"}, {"frequency_cm-1": 436, "symmetry": "A1g", "relative_intensity": null, "raman_active": true, "kinetic_energy": "F 100%", "motion": "stretches Cu–F symmetrically"}, {"frequency_cm-1": 441, "symmetry": "A1u", "relative_intensity": null, "raman_active": false, "kinetic_energy": "F 94%", "motion": "stretches Cu–F symmetrically"}, {"frequency_cm-1": 461, "symmetry": "A2g", "relative_intensity": null, "raman_active": false, "kinetic_energy": "F 68%, Ca 17%, Cu 15%"}]}, "ground_state": {"method": "r²SCAN", "program": "dft", "energy_above_hull_meV_per_atom": 105, "magnetic_order": "ferromagnetic", "kind_of_order_is_decided_in_this_method": false}, "notes_on_the_results": {"notes": ["The Born charges, as means over directions and each element's atoms, are 2.49 for Sr, 2.29 for Ca, 2.02 for Cu and −1.13 for F. A line's dipole needn't follow from the mean Born charges, since their principal values run from −1.50 to −0.71 for F.", "The remaining notes are on the crystal's structure and ground state.", "The magnetic order is undecided, since the lowest states are too close to rank with confidence.", "The gap depends on the order: in r²SCAN and on the same k-points, another state, with opposed spins and no net moment, has a gap that is 0.07 eV wider.", "A distortion to a lower symmetry strains the crystal by up to 2.9% and shifts atoms by up to 0.09 Å, which is averaged out in the structure that is given.", "Without a U, the gap in r²SCAN of a compound with moments on an open d shell can be several times too narrow."]}, "run_times": {"this_property": ["r²SCAN finite-difference Γ-point phonons with their ground state, 2 runs (18 atoms, spin-polarised): 11 min (108 k-points) and 26 min (320 k-points) on 16 vCPUs (Intel Xeon).", "r²SCAN single point with Berry-phase polarisation, 28 runs (18 atoms, 196 k-points, spin-polarised): 23 s to 1.8 min each on 16 vCPUs (Intel Xeon), summing to 29 min.", "HSE06 single point (18 atoms, 32 k-points, spin-polarised): 56 s on 16 vCPUs (Intel Xeon).", "HSE06 DFPT permittivity and Born charges with their ground state (18 atoms, 32 k-points, further k-points of its own for the field's response, spin-polarised): 10 min on 32 vCPUs (Intel Xeon).", "Together these used 23 vCPU-hours."]}}